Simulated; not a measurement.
{"formula": "Ag4InGa2", "space_group": "P1", "property": "relaxed structure and formation energy", "method": {"name": "r²SCAN", "program": "dft", "known_error": "On alloys and other crystals with few anions or none in our tests, it missed measured formation enthalpies by 0.05 eV per atom and volumes by 1.5% on average. Its competing phases and elements may have used any of our builds. Put on one zero, their energies agreed within 0.13 meV per atom in nine of ten, but about one magnetic run in fifty ended in another state."}, "notes": ["A learned potential took the relaxation's first steps, and DFT finished it. No distortion of lower symmetry was looked for, except any that an order of spins or orbitals brings, so the crystal may be unstable against one.", "The hull is built from a list of measured and predicted phases of these elements, in the same method. Most of those were relaxed by a learned potential and then loosely by DFT, which in a few left the potential's cell as it was.", "In our tests the cohesive energies of 22 transition metals missed by 0.4 eV per atom on average, and a compound carries its elements' errors in proportion.", "The states at the Fermi level are averaged over about 0.1 eV.", "A label such as Ag1 counts that element's sites, in the structure's order.", "The formation energy is relative to fcc Ag, tetragonal In and α-Ga.", "Our list of phases has no other structure of this formula, so none was compared."], "caution": "Some of these results are doubtful; see the notes after them.", "values": {"formation_energy_eV_per_atom": 0.027, "energy_above_hull_meV_per_atom": 61, "cohesive_energy_eV_per_atom": 2.77, "band_gap_eV": 0.0, "states_at_fermi_level_per_eV_per_atom": 0.27, "unenhanced_sommerfeld_coefficient_mJ_per_K2_per_mol_of_atoms": 0.63, "density_g_per_cm3": 8.91, "volume_Å3_per_atom": 18.26, "magnetic_order": "none", "dimensions_of_bonding": 3, "is_polar": true, "nearest_neighbours_Å": {"Ag–Ga": 2.63, "In–Ga": 2.79, "Ag–In": 2.83}, "neighbours": {"Ag1": "5 Ga at 2.68 to 3.13 Å, 2 In at 2.83 and 2.89 Å and 4 Ag at 2.89 to 3.17 Å", "Ag2": "3 Ga (1 at 2.73, 1 at 2.82 and 1 at 2.89 Å), 6 Ag at 2.90 to 3.25 Å and 3 In (1 at 3.01, 1 at 3.03 and 1 at 3.05 Å)", "Ag3": "4 Ga at 2.74 to 3.08 Å, 7 Ag at 2.90 to 3.04 Å and 1 In at 3.15 Å", "Ag4": "2 Ga at 2.71 and 3.08 Å, 8 Ag at 2.82 to 3.25 Å and 2 In at 2.89 and 2.90 Å [anticuboctahedron]", "Ag5": "3 Ga (1 at 2.63, 1 at 2.70 and 1 at 2.71 Å), 3 In (1 at 2.86, 1 at 3.00 and 1 at 3.06 Å) and 4 Ag at 2.89 to 2.93 Å", "Ag6": "5 Ga at 2.80 to 3.17 Å, 5 Ag at 2.82 to 3.08 Å and 2 In at 2.86 and 2.95 Å", "Ag7": "3 Ga (1 at 2.81, 1 at 2.82 and 1 at 2.87 Å), 2 In at 2.88 and 2.91 Å and 7 Ag at 2.94 to 3.22 Å", "Ag8": "3 Ga (1 at 2.67, 1 at 2.72 and 1 at 2.79 Å), 2 In at 2.84 and 3.19 Å and 7 Ag at 2.92 to 3.12 Å [anticuboctahedron]", "In1": "2 Ga at 2.79 and 3.00 Å and 8 Ag at 2.84 to 3.06 Å", "In2": "9 Ag at 2.83 to 3.19 Å and 3 Ga (1 at 2.92, 1 at 3.07 and 1 at 3.35 Å)", "Ga1": "8 Ag at 2.67 to 3.17 Å, 1 Ga at 2.78 Å and 2 In at 3.00 and 3.35 Å", "Ga2": "6 Ag at 2.68 to 3.11 Å, 4 Ga (1 at 2.78, 2 at 2.83 and 1 at 3.25 Å) and 1 In at 2.92 Å", "Ga3": "8 Ag at 2.63 to 3.13 Å, 2 Ga at 2.83 and 2.93 Å and 1 In at 3.07 Å", "Ga4": "6 Ag at 2.72 to 2.89 Å, 1 In at 2.79 Å and 3 Ga (1 at 2.83, 1 at 2.93 and 1 at 3.25 Å)"}, "shortest_distances_of_other_pairs_Å": {"In–In": 3.93}, "lowest_mixture_of_other_formulas": [{"formula": "Ag3In", "space_group": "Pmmn", "share_of_atoms": 0.571, "formation_energy_eV_per_atom": -0.054, "structure_is_by_analogy": true}, {"formula": "Ga", "share_of_atoms": 0.238}, {"formula": "Ag3Ga", "space_group": "R3", "share_of_atoms": 0.191, "formation_energy_eV_per_atom": -0.014, "structure_is_by_analogy": true}], "energy_above_that_mixture_meV_per_atom": 61}, "structure": {"cell": {"a": 6.055, "b": 7.019, "c": 7.395, "alpha": 116.16, "beta": 108.16, "gamma": 96.84}, "sites": [["Ag", "1a", 0, 0, 0], ["Ag", "1a", 0.1268, 0.8406, 0.6143], ["Ag", "1a", 0.2922, 0.482, 0.649], ["Ag", "1a", 0.3757, 0.064, 0.3954], ["Ag", "1a", 0.4552, 0.6559, 0.1203], ["Ag", "1a", 0.5701, 0.2585, 0.8578], ["Ag", "1a", 0.7932, 0.4809, 0.6551], ["Ag", "1a", 0.8736, 0.0582, 0.3953], ["In", "1a", -0.0365, 0.6651, 0.1245], ["In", "1a", 0.6081, 0.8162, 0.5824], ["Ga", "1a", 0.0852, 0.2708, 0.8355], ["Ga", "1a", 0.4076, 0.3467, 0.2396], ["Ga", "1a", 0.5063, 0.9504, 0.9964], ["Ga", "1a", 0.8931, 0.3766, 0.2815]], "relaxed_in": "r²SCAN", "before_relaxation": {"source": "a calculated one from the Alexandria database", "space_group": "P1", "cell": {"a": 5.932, "b": 7.274, "c": 7.599, "alpha": 116.14, "beta": 111.8, "gamma": 92.07}, "sites": [["Ag", "1a", 0, 0, 0], ["Ag", "1a", 0.0645, 0.7867, 0.5985], ["Ag", "1a", 0.3264, 0.463, 0.6671], ["Ag", "1a", 0.4278, 0.0475, 0.3925], ["Ag", "1a", 0.5643, 0.6256, 0.1643], ["Ag", "1a", 0.6551, 0.2493, 0.8614], ["Ag", "1a", 0.8185, 0.4521, 0.65], ["Ag", "1a", 0.9207, 0.0433, 0.3832], ["In", "1a", 0.0398, 0.658, 0.1184], ["In", "1a", 0.5622, 0.7907, 0.5969], ["Ga", "1a", 0.1535, 0.2384, 0.8304], ["Ga", "1a", 0.3969, 0.3392, 0.2603], ["Ga", "1a", 0.4751, 0.9001, 0.995], ["Ga", "1a", 0.901, 0.3641, 0.2838]]}}, "notes_on_the_results": {"notes": ["The crystal's relaxation moved far from the starting structure.", "No lower state came from starting with parallel spins.", "Its electrons could fill whole bands, but these overlap the next by at least 1.44 eV."]}, "run_times": {"relaxation_and_ground_state": ["The learned potential PET-MAD, first guess at the structure, which DFT may not use (14 atoms): 16 s on 4 vCPUs (AMD EPYC).", "r²SCAN single point (14 atoms, 36 k-points, spin-polarised): 55 s on 4 vCPUs (Intel Xeon).", "r²SCAN single point, 4 runs (14 atoms): from 21 s (150 k-points, light settings) to 60 s (336 k-points) on 16 vCPUs, summing to 2.4 min.", "r²SCAN relaxation, 2 runs (14 atoms): 83 s (336 k-points, 5 steps) and 2.1 min (175 k-points, 9 steps) on 16 vCPUs (Intel Xeon).", "r²SCAN single point with band energies (14 atoms, 180 k-points, bands at 502 k-points): 1.9 min on 16 vCPUs (Intel Xeon).", "Together these used 2.2 vCPU-hours."]}}